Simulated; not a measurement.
{"formula": "Ba4Ga2Te2S5", "space_group": "P4/mbm", "property": "refractive index and optical absorption", "method": {"name": "r²SCAN+rVV10 by independent particles, moved to HSE06's gap, without excitons, local fields, phonons or spin–orbit coupling", "program": "dft", "known_error": "In our tests on 54 crystals with direct gaps over 1.2 eV, it missed the refractive index measured below the gap by 3% on average, while Abbe numbers were about a quarter too high, and absorption near the edge was often only half the measured."}, "notes": ["If p, d or f levels of Te form a band edge, spin–orbit coupling mixes them, which can brighten a weak or forbidden transition, though not one that parity forbids.", "The onsets share the error of HSE06's gap. In our tests on 150 semiconductors to which it gave 1 to 4 eV, HSE06 missed the measured gap by 0.3 eV on average, and was up to about 1 eV too narrow in ionic ones.", "The remaining notes are on the crystal's structure and ground state.", "The gap in r²SCAN+rVV10 is typically 20 to 30% too narrow, by our tests.", "With spin–orbit coupling a gap in r²SCAN+rVV10 is usually too narrow, so it needn't be nearer the real one than the gap without."], "caution": "Some of these results are doubtful; see the notes after them.", "structure": {"cell": {"a": 8.311, "c": 10.62}, "sites": [["Ba", "4e", 0, 0, 0.2918], ["Ba", "4g", 0.1596, 0.6596, 0], ["Ga", "4f", 0, 0.5, 0.3371], ["Te", "4h", 0.1717, 0.6717, 0.5], ["S", "2a", 0, 0, 0], ["S", "8k", 0.35, 0.85, 0.2037]], "relaxed_in": "r²SCAN+rVV10", "starting_structure": "a guess, made by putting other elements into another crystal's structure, and relaxing or resizing it with learned potentials"}, "values": {"refractive_index_at_long_wavelengths": 2.42, "electronic_permittivity": 5.85, "refractive_index_at_589_nm": 2.56, "refractive_index_at_589_nm_by_polarisation": {"across c": 2.53, "along c": 2.63}, "birefringence_at_long_wavelengths": 0.085, "birefringence_at_589_nm": 0.097, "abbe_number": 13, "onset_of_direct_absorption_at_1_per_μm_eV": 3.4, "onset_above_band_gap_eV": 0.48, "onset_of_direct_absorption_at_10_per_μm_eV": 3.69, "direct_absorption_at_589_nm_per_μm": 0, "efficiency_of_an_ideal_solar_cell_0.5_μm_thick_by_direct_absorption_percent": 1.8}, "ground_state": {"method": "r²SCAN+rVV10", "program": "dft", "energy_above_hull_meV_per_atom": 0, "magnetic_order": "none"}, "notes_on_the_results": {"notes": ["Every transition is moved up by 0.54 eV, which makes the least direct gap 2.94 eV, as in HSE06. That is also its band gap, to within 0.02 eV.", "The transition across r²SCAN+rVV10's least direct gap, at Γ, is forbidden or nearly so: its Kane energy 2|p|²/m is under 0.01 eV. The first transition at that point whose mean Kane energy is 1 eV or more lies 0.72 eV higher.", "Direct absorption that is under 1 per μm, but can still matter in a thick piece, begins at the least direct gap of 2.94 eV.", "The polarisations' onsets lie close together: their spread, from where one reaches 1 per μm to where all do, is 0.08 eV.", "Up to 10 eV, the mean ε₂, smoothed by 0.1 eV, has a peak of 10 at 6.3 eV.", "Sunlight (AM1.5G) offers 2.3 mA/cm² above the band gap of 2.92 eV, of which a film 500 nm thick on a mirror, with no reflection at its front, absorbs 0.8. With only the radiative loss of a perfect absorber with that gap, a film's efficiency would be 1.8%.", "Spin–orbit coupling, which is left out, narrows the least direct gap by 0.20 eV, and may move the onsets by as much. The Abbe number would be lower, with the edge so near to blue light."]}, "run_times": {"this_property": ["HSE06 single point with band energies (26 atoms, 3×3×3 k-mesh, bands at 7 k-points): 57 s on 32 vCPUs (AMD EPYC).", "r²SCAN+rVV10 single point with independent-particle optics, 2 runs (26 atoms, 36 k-points): 24 s (1 k-point for the optics, 88 empty bands) and 12 min (170 empty bands, k·p interpolation between the k-points) on 16 vCPUs (AMD EPYC).", "Together these used 3.8 vCPU-hours."]}}